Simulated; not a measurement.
{"formula": "Mn2GeS4", "space_group": "Pnma", "property": "infrared spectrum", "method": {"name": "r²SCAN, from the harmonic vibrations at Γ and the Born charges, with those charges from Berry phases, and with the electronic permittivity in HSE06", "program": "dft", "known_error": "In our tests of r²SCAN on 200 measured infrared and Raman lines of 41 crystals, half of the frequencies were within 1.6% and nine in ten within 7%, soft ones worst, but no intensity was compared with a measurement; none of those tests was on a magnet."}, "notes": ["By symmetry, the optical modes are 11Ag + 7B1g + 11B2g + 7B3g, seen in Raman spectra alone; 13B1u + 9B2u + 13B3u, seen in infrared spectra alone; and 10Au, seen in neither.", "Only a few kinds of bond are examined in naming a mode's motion, so it may also stretch others.", "The lines are at their harmonic, transverse frequencies. Stability away from Γ wasn't calculated. Intensities are areas, averaged over directions and for a mole of the formula as it's written. A relative one has the largest as 100, and is null where symmetry forbids the line. Brackets give the direction of the field that is absorbed. Only the main shares of the kinetic energy are given.", "The remaining notes are on the crystal's structure and ground state.", "r²SCAN can choose the wrong magnetic order, or give one to a crystal that really has none."], "caution": "Some of these results are doubtful; see the notes after them.", "structure": {"cell": {"a": 12.717, "b": 7.403, "c": 6.021}, "sites": [["Mn", "4a", 0, 0, 0], ["Mn", "4c", 0.2713, 0.25, -0.0067], ["Ge", "4c", 0.0895, 0.25, 0.4146], ["S", "4c", 0.0927, 0.25, 0.7789], ["S", "4c", 0.4298, 0.25, 0.2426], ["S", "8d", 0.1677, 0.0157, 0.2495]], "relaxed_in": "r²SCAN", "starting_structure": "a measured one from the Crystallography Open Database"}, "values": {"infrared_active_lines": 35, "strongest_line_cm-1": 263, "its_intensity_km_per_mol": 375, "total_intensity_km_per_mol": 2571, "highest_polar_longitudinal_frequency_cm-1": 438, "lines": [{"frequency_cm-1": 52, "symmetry": "Au", "relative_intensity": null, "raman_active": false, "kinetic_energy": "Mn 47%, S 35%, Ge 19%"}, {"frequency_cm-1": 60, "symmetry": "B3u (∥ a)", "relative_intensity": 0, "raman_active": false, "kinetic_energy": "Mn 41%, S 34%, Ge 25%", "motion": "shifts GeS₄ groups"}, {"frequency_cm-1": 67, "symmetry": "B3g", "relative_intensity": null, "raman_active": true, "kinetic_energy": "Mn 63%, S 23%"}, {"frequency_cm-1": 74, "symmetry": "B2u (∥ b)", "relative_intensity": 1, "raman_active": false, "kinetic_energy": "Mn 75%, S 21%"}, {"frequency_cm-1": 75, "symmetry": "Au", "relative_intensity": null, "raman_active": false, "kinetic_energy": "Mn 61%, S 29%"}, {"frequency_cm-1": 76, "symmetry": "Ag", "relative_intensity": null, "raman_active": true, "kinetic_energy": "Mn 59%, S 29%"}, {"frequency_cm-1": 86, "symmetry": "Au", "relative_intensity": null, "raman_active": false, "kinetic_energy": "Mn 68%, S 16%, Ge 15%"}, {"frequency_cm-1": 90, "symmetry": "B2u (∥ b)", "relative_intensity": 0, "raman_active": false, "kinetic_energy": "Mn 85%, S 15%"}, {"frequency_cm-1": 93, "symmetry": "B2g", "relative_intensity": null, "raman_active": true, "kinetic_energy": "Ge 47%, Mn 30%, S 23%", "motion": "shifts GeS₄ groups"}, {"frequency_cm-1": 93, "symmetry": "B1g", "relative_intensity": null, "raman_active": true, "kinetic_energy": "Ge 50%, S 28%, Mn 22%", "motion": "shifts GeS₄ groups"}, {"frequency_cm-1": 96, "symmetry": "B2u (∥ b)", "relative_intensity": 11, "raman_active": false, "kinetic_energy": "Mn 75%"}, {"frequency_cm-1": 98, "symmetry": "B1u (∥ c)", "relative_intensity": 0, "raman_active": false, "kinetic_energy": "Mn 63%, S 21%, Ge 16%"}, {"frequency_cm-1": 98, "symmetry": "Ag", "relative_intensity": null, "raman_active": true, "kinetic_energy": "Ge 45%, S 28%, Mn 26%", "motion": "shifts GeS₄ groups"}, {"frequency_cm-1": 99, "symmetry": "B1u (∥ c)", "relative_intensity": 0, "raman_active": false, "kinetic_energy": "Mn 79%, S 19%"}, {"frequency_cm-1": 107, "symmetry": "Au", "relative_intensity": null, "raman_active": false, "kinetic_energy": "Mn 81%"}, {"frequency_cm-1": 109, "symmetry": "B1u (∥ c)", "relative_intensity": 0, "raman_active": false, "kinetic_energy": "Mn 69%, Ge 18%"}, {"frequency_cm-1": 109, "symmetry": "B3u (∥ a)", "relative_intensity": 6, "raman_active": false, "kinetic_energy": "Mn 64%, Ge 24%"}, {"frequency_cm-1": 113, "symmetry": "B2g", "relative_intensity": null, "raman_active": true, "kinetic_energy": "S 38%, Mn 32%, Ge 30%"}, {"frequency_cm-1": 113, "symmetry": "B3u (∥ a)", "relative_intensity": 0, "raman_active": false, "kinetic_energy": "Mn 73%, Ge 18%"}, {"frequency_cm-1": 117, "symmetry": "B1u (∥ c)", "relative_intensity": 0, "raman_active": false, "kinetic_energy": "Mn 42%, Ge 36%, S 22%"}, {"frequency_cm-1": 120, "symmetry": "B3g", "relative_intensity": null, "raman_active": true, "kinetic_energy": "Ge 50%, S 27%, Mn 22%", "motion": "shifts GeS₄ groups"}, {"frequency_cm-1": 128, "symmetry": "Ag", "relative_intensity": null, "raman_active": true, "kinetic_energy": "Mn 49%, Ge 29%, S 22%"}, {"frequency_cm-1": 132, "symmetry": "B1g", "relative_intensity": null, "raman_active": true, "kinetic_energy": "Mn 62%, S 34%"}, {"frequency_cm-1": 140, "symmetry": "B3g", "relative_intensity": null, "raman_active": true, "kinetic_energy": "S 91%", "motion": "turns GeS₄ groups"}, {"frequency_cm-1": 140, "symmetry": "Ag", "relative_intensity": null, "raman_active": true, "kinetic_energy": "Mn 39%, S 37%, Ge 24%"}, {"frequency_cm-1": 146, "symmetry": "B2g", "relative_intensity": null, "raman_active": true, "kinetic_energy": "S 39%, Mn 30%, Ge 30%"}, {"frequency_cm-1": 151, "symmetry": "B2u (∥ b)", "relative_intensity": 17, "raman_active": false, "kinetic_energy": "Mn 63%, Ge 22%, S 16%"}, {"frequency_cm-1": 151, "symmetry": "B1g", "relative_intensity": null, "raman_active": true, "kinetic_energy": "S 83%", "motion": "turns GeS₄ groups"}, {"frequency_cm-1": 162, "symmetry": "Au", "relative_intensity": null, "raman_active": false, "kinetic_energy": "S 68%, Mn 32%", "motion": "turns GeS₄ groups"}, {"frequency_cm-1": 164, "symmetry": "B2g", "relative_intensity": null, "raman_active": true, "kinetic_energy": "Mn 74%"}, {"frequency_cm-1": 165, "symmetry": "B3u (∥ a)", "relative_intensity": 28, "raman_active": false, "kinetic_energy": "Mn 64%, S 27%"}, {"frequency_cm-1": 168, "symmetry": "B3u (∥ a)", "relative_intensity": 32, "raman_active": false, "kinetic_energy": "Mn 79%, S 20%"}, {"frequency_cm-1": 170, "symmetry": "B2u (∥ b)", "relative_intensity": 6, "raman_active": false, "kinetic_energy": "S 84%", "motion": "turns GeS₄ groups"}, {"frequency_cm-1": 176, "symmetry": "Au", "relative_intensity": null, "raman_active": false, "kinetic_energy": "Mn 55%, S 33%", "motion": "stretches Mn–S"}, {"frequency_cm-1": 176, "symmetry": "Ag", "relative_intensity": null, "raman_active": true, "kinetic_energy": "S 92%", "motion": "turns GeS₄ groups"}, {"frequency_cm-1": 176, "symmetry": "B1u (∥ c)", "relative_intensity": 63, "raman_active": false, "kinetic_energy": "Mn 63%, S 22%", "motion": "stretches Mn–S"}, {"frequency_cm-1": 179, "symmetry": "B1g", "relative_intensity": null, "raman_active": true, "kinetic_energy": "S 94%", "motion": "turns GeS₄ groups"}, {"frequency_cm-1": 180, "symmetry": "B3g", "relative_intensity": null, "raman_active": true, "kinetic_energy": "S 99%"}, {"frequency_cm-1": 186, "symmetry": "B2g", "relative_intensity": null, "raman_active": true, "kinetic_energy": "S 98%", "motion": "stretches Mn–S"}, {"frequency_cm-1": 195, "symmetry": "B3u (∥ a)", "relative_intensity": 4, "raman_active": false, "kinetic_energy": "Mn 75%, S 20%", "motion": "stretches Mn–S"}, {"frequency_cm-1": 199, "symmetry": "B1u (∥ c)", "relative_intensity": 0, "raman_active": false, "kinetic_energy": "Mn 83%"}, {"frequency_cm-1": 207, "symmetry": "Au", "relative_intensity": null, "raman_active": false, "kinetic_energy": "S 86%", "motion": "stretches Mn–S"}, {"frequency_cm-1": 210, "symmetry": "B2u (∥ b)", "relative_intensity": 92, "raman_active": false, "kinetic_energy": "S 68%, Mn 26%", "motion": "stretches Mn–S"}, {"frequency_cm-1": 212, "symmetry": "B3u (∥ a)", "relative_intensity": 15, "raman_active": false, "kinetic_energy": "S 79%, Mn 15%", "motion": "stretches Mn–S"}, {"frequency_cm-1": 213, "symmetry": "B1u (∥ c)", "relative_intensity": 2, "raman_active": false, "kinetic_energy": "S 90%", "motion": "stretches Mn–S"}, {"frequency_cm-1": 213, "symmetry": "B1g", "relative_intensity": null, "raman_active": true, "kinetic_energy": "S 98%", "motion": "bends GeS₄ groups"}, {"frequency_cm-1": 216, "symmetry": "Au", "relative_intensity": null, "raman_active": false, "kinetic_energy": "S 65%, Mn 31%", "motion": "stretches Mn–S"}, {"frequency_cm-1": 220, "symmetry": "B2g", "relative_intensity": null, "raman_active": true, "kinetic_energy": "S 91%", "motion": "stretches Mn–S"}, {"frequency_cm-1": 226, "symmetry": "Ag", "relative_intensity": null, "raman_active": true, "kinetic_energy": "S 79%, Mn 16%", "motion": "bends GeS₄ groups"}, {"frequency_cm-1": 228, "symmetry": "B3u (∥ a)", "relative_intensity": 39, "raman_active": false, "kinetic_energy": "S 67%, Mn 26%", "motion": "stretches Mn–S"}, {"frequency_cm-1": 231, "symmetry": "B1u (∥ c)", "relative_intensity": 13, "raman_active": false, "kinetic_energy": "S 71%, Mn 26%", "motion": "stretches Mn–S"}, {"frequency_cm-1": 232, "symmetry": "B2u (∥ b)", "relative_intensity": 0, "raman_active": false, "kinetic_energy": "S 82%, Mn 17%", "motion": "turns GeS₄ groups"}, {"frequency_cm-1": 233, "symmetry": "B3g", "relative_intensity": null, "raman_active": true, "kinetic_energy": "S 94%", "motion": "stretches Mn–S"}, {"frequency_cm-1": 233, "symmetry": "Ag", "relative_intensity": null, "raman_active": true, "kinetic_energy": "S 92%", "motion": "bends GeS₄ groups"}, {"frequency_cm-1": 245, "symmetry": "Au", "relative_intensity": null, "raman_active": false, "kinetic_energy": "S 88%", "motion": "bends GeS₄ groups"}, {"frequency_cm-1": 247, "symmetry": "B2u (∥ b)", "relative_intensity": 6, "raman_active": false, "kinetic_energy": "S 89%", "motion": "bends GeS₄ groups"}, {"frequency_cm-1": 249, "symmetry": "B3g", "relative_intensity": null, "raman_active": true, "kinetic_energy": "S 95%", "motion": "bends GeS₄ groups"}, {"frequency_cm-1": 250, "symmetry": "B1g", "relative_intensity": null, "raman_active": true, "kinetic_energy": "S 94%", "motion": "bends GeS₄ groups"}, {"frequency_cm-1": 251, "symmetry": "B2g", "relative_intensity": null, "raman_active": true, "kinetic_energy": "S 76%, Mn 18%", "motion": "bends GeS₄ groups"}, {"frequency_cm-1": 252, "symmetry": "B1u (∥ c)", "relative_intensity": 6, "raman_active": false, "kinetic_energy": "S 81%", "motion": "bends GeS₄ groups"}, {"frequency_cm-1": 261, "symmetry": "B3u (∥ a)", "relative_intensity": 2, "raman_active": false, "kinetic_energy": "S 89%", "motion": "bends GeS₄ groups"}, {"frequency_cm-1": 263, "symmetry": "B1u (∥ c)", "relative_intensity": 100, "raman_active": false, "kinetic_energy": "S 68%, Ge 20%", "motion": "bends GeS₄ groups"}, {"frequency_cm-1": 272, "symmetry": "B3u (∥ a)", "relative_intensity": 0, "raman_active": false, "kinetic_energy": "S 62%, Ge 24%", "motion": "bends GeS₄ groups"}, {"frequency_cm-1": 275, "symmetry": "Ag", "relative_intensity": null, "raman_active": true, "kinetic_energy": "S 75%, Ge 21%", "motion": "bends GeS₄ groups"}, {"frequency_cm-1": 278, "symmetry": "B2g", "relative_intensity": null, "raman_active": true, "kinetic_energy": "S 77%, Ge 20%", "motion": "bends GeS₄ groups"}, {"frequency_cm-1": 361, "symmetry": "B3u (∥ a)", "relative_intensity": 4, "raman_active": false, "kinetic_energy": "S 98%", "motion": "stretches Ge–S symmetrically"}, {"frequency_cm-1": 361, "symmetry": "Ag", "relative_intensity": null, "raman_active": true, "kinetic_energy": "S 96%", "motion": "stretches Ge–S"}, {"frequency_cm-1": 362, "symmetry": "B1u (∥ c)", "relative_intensity": 15, "raman_active": false, "kinetic_energy": "S 98%", "motion": "stretches Ge–S symmetrically"}, {"frequency_cm-1": 362, "symmetry": "B2g", "relative_intensity": null, "raman_active": true, "kinetic_energy": "S 97%", "motion": "stretches Ge–S symmetrically"}, {"frequency_cm-1": 366, "symmetry": "Ag", "relative_intensity": null, "raman_active": true, "kinetic_energy": "S 76%, Ge 24%", "motion": "stretches Ge–S antisymmetrically"}, {"frequency_cm-1": 367, "symmetry": "B3g", "relative_intensity": null, "raman_active": true, "kinetic_energy": "S 70%, Ge 30%", "motion": "stretches Ge–S antisymmetrically"}, {"frequency_cm-1": 367, "symmetry": "B2u (∥ b)", "relative_intensity": 82, "raman_active": false, "kinetic_energy": "S 70%, Ge 29%", "motion": "stretches Ge–S antisymmetrically"}, {"frequency_cm-1": 369, "symmetry": "B2g", "relative_intensity": null, "raman_active": true, "kinetic_energy": "S 74%, Ge 26%", "motion": "stretches Ge–S antisymmetrically"}, {"frequency_cm-1": 375, "symmetry": "B1g", "relative_intensity": null, "raman_active": true, "kinetic_energy": "S 69%, Ge 30%", "motion": "stretches Ge–S antisymmetrically"}, {"frequency_cm-1": 375, "symmetry": "Au", "relative_intensity": null, "raman_active": false, "kinetic_energy": "S 68%, Ge 30%", "motion": "stretches Ge–S antisymmetrically"}, {"frequency_cm-1": 381, "symmetry": "B3u (∥ a)", "relative_intensity": 65, "raman_active": false, "kinetic_energy": "S 72%, Ge 26%", "motion": "stretches Ge–S antisymmetrically"}, {"frequency_cm-1": 401, "symmetry": "B1u (∥ c)", "relative_intensity": 0, "raman_active": false, "kinetic_energy": "S 69%, Ge 28%", "motion": "stretches Ge–S antisymmetrically"}, {"frequency_cm-1": 412, "symmetry": "B1u (∥ c)", "relative_intensity": 73, "raman_active": false, "kinetic_energy": "S 72%, Ge 28%", "motion": "stretches Ge–S antisymmetrically"}, {"frequency_cm-1": 414, "symmetry": "B3u (∥ a)", "relative_intensity": 0, "raman_active": false, "kinetic_energy": "S 70%, Ge 30%", "motion": "stretches Ge–S antisymmetrically"}, {"frequency_cm-1": 415, "symmetry": "Ag", "relative_intensity": null, "raman_active": true, "kinetic_energy": "S 74%, Ge 26%", "motion": "stretches Ge–S antisymmetrically"}, {"frequency_cm-1": 417, "symmetry": "B2g", "relative_intensity": null, "raman_active": true, "kinetic_energy": "S 73%, Ge 27%", "motion": "stretches Ge–S antisymmetrically"}]}, "ground_state": {"method": "r²SCAN", "program": "dft", "energy_above_hull_meV_per_atom": 0, "magnetic_order": "antiferromagnetic"}, "notes_on_the_results": {"notes": ["The field's k-mesh was a little too coarse. So HSE06's response is corrected by half of the change that PBEsol+U shows from that mesh to a converged one, since HSE06's electronic permittivity changed by about that share in our tests. Uncorrected, the mean electronic permittivity is 5.93. In our tests HSE06's electronic permittivity was 5% below the measured one in MnO, and 7 to 25% below PBEsol+U's in four oxides.", "The second strongest line, at 210 cm⁻¹, is 92% as strong as the strongest, so a small error could make them change places.", "The Born charges, as means over directions and each element's atoms, are 2.56 for Mn, 2.82 for Ge and −1.98 for S. A line's dipole needn't follow from the mean Born charges, since their principal values run from 1.72 to 3.03 for Mn, from 2.30 to 3.64 for Ge and from −2.89 to −1.35 for S.", "The remaining notes are on the crystal's structure and ground state.", "The crystal's relaxation moved far from the starting structure.", "An atom of Mn has a shortest bond of 2.51 Å, against 2.28 in the starting structure. So it may have ended in a higher spin state than the real crystal's, and then the structure, moments and gap aren't the real one's.", "Without a U, the gap in r²SCAN of a compound with moments on an open d shell can be several times too narrow."]}, "run_times": {"this_property": ["r²SCAN finite-difference Γ-point phonons with their ground state (28 atoms, 48 k-points, spin-polarised): 41 min on 16 vCPUs (AMD EPYC).", "r²SCAN single point with Berry-phase polarisation, 26 runs (28 atoms, 90 k-points, spin-polarised): 3.7 to 8.3 min each on 16 vCPUs (AMD EPYC), summing to 2.6 h.", "HSE06 single point (28 atoms, 18 k-points, spin-polarised): 96 s on 16 vCPUs (AMD EPYC).", "HSE06 DFPT permittivity and Born charges with their ground state (28 atoms, 18 k-points, spin-polarised): 69 min on 32 vCPUs (AMD EPYC).", "PBEsol+U single point (28 atoms, 18 k-points, spin-polarised): 24 s on 4 vCPUs (AMD EPYC).", "PBEsol+U single point (28 atoms, 90 k-points, spin-polarised): 25 s on 16 vCPUs (AMD EPYC).", "PBEsol+U single point with band energies, 3 runs (28 atoms, 90 k-points, spin-polarised): from 29 s (bands at 13 k-points) to 63 s (bands at 81 k-points) on 16 vCPUs (AMD EPYC), summing to 2.2 min.", "PBEsol+U DFPT permittivity and Born charges with their ground state (28 atoms, 18 k-points, spin-polarised): 6.6 min on 16 vCPUs (AMD EPYC).", "PBEsol+U DFPT permittivity and Born charges with their ground state (28 atoms, 48 k-points, 192-point k-mesh for the field's response in a reduced basis, spin-polarised): 9.4 min on 32 vCPUs (AMD EPYC).", "Together these used 97 vCPU-hours."]}}